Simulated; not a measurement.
{"formula": "Cu2In2Te3S", "space_group": "C2", "property": "point defect", "of": {"defect": "Te vacancy", "site": ["Te", "2a", 0, 0.759, 0]}, "method": {"name": "HSE06 supercell at one k-point, with the atoms held where r²SCAN+rVV10 left them after a search in PBEsol, and corrected for its size", "program": "VASP 6.6.1, with our DFT code for the band gap and the permittivities, and pydefect 0.10.1 for the correction", "known_error": "Seven anion vacancies' levels were 0.5 eV from measured ones on average."}, "notes": ["Charges from +2 to −2 were calculated, in a supercell of 48 atoms whose images lie 11.3 Å apart. There, at one mean-value k-point, away from Γ, VASP relaxed 14 defect structures with PBEsol, and then, with r²SCAN+rVV10, the best at each charge that the defect held. A relaxation stops, often at its first step in the second functional, once it is predicted to gain under 4 meV more in the first or 8 meV in the second, and that gain is counted. One that runs out of steps may have up to 50 meV left. The size correction (after Kumagai and Oba) uses a static permittivity of 12.5 to 13.7 by axis, from our DFT code's perturbation theory with r²SCAN. That functional gives this crystal a direct gap of only 0.45 eV, so the permittivity is a rough one, from a coarse k-mesh that avoids the points of high symmetry. Of two sites it is on the one that is lowest at a charge of +2, by 0.31 eV in PBEsol. Its other charges were started only there, and on another site its levels may differ.", "The remaining notes are on the crystal's structure and ground state.", "r²SCAN+rVV10 puts Cu's and Ag's filled d levels too high, so such a compound's gap is typically 0.6 to 1.1 eV too narrow, and can close.", "With spin–orbit coupling a gap in r²SCAN+rVV10 is usually too narrow, so it needn't be nearer the real one than the gap without."], "structure": {"cell": {"a": 13.473, "b": 6.014, "c": 6.04, "beta": 116.6}, "sites": [["Cu", "4c", 0.1131, 0, 0.8351], ["In", "4c", 0.1203, 0.4564, 0.3844], ["Te", "2a", 0, 0.759, 0], ["Te", "4c", 0.2492, 0.7257, 0.7884], ["S", "2b", 0, 0.2036, 0.5]], "relaxed_in": "r²SCAN+rVV10", "starting_structure": "a calculated one from the Open Quantum Materials Database"}, "values": {"host_band_gap_eV": 0.99, "stable_charges": [0], "transition_levels": []}, "ground_state": {"method": "r²SCAN+rVV10", "program": "our DFT code", "energy_above_hull_meV_per_atom": 20, "magnetic_order": "none"}, "notes_on_the_results": {"notes": ["VASP then ran HSE06 on five of the defect's structures and on the perfect cell, with the atoms held. Those are the states that were stable in r²SCAN or might become so, and the hybrid hasn't tested any other charge. The valence-band top is the perfect cell's highest level, moved by r²SCAN's step from its k-point to the true top, and the gap of 1.0 eV is HSE06's by our DFT code. These values leave out spin–orbit coupling, which narrows the ground state's gap by 0.12 eV.", "The defect is neutral at every Fermi level, with no level found in the gap. No positive state was found to be stable in the gap (though the crossing (+2/0) lies only 0.06 eV inside the valence band). No negative state was found to be stable in the gap (though the crossing (0/−1) lies only 0.09 eV inside the conduction band).", "Counting from the valence-band top, the study from r²SCAN+rVV10's energies, in the same gap, has no level in the gap.", "At a charge of 0, its 2 nearest Cu (at first 2.60 Å away) move about 0.55 Å outwards, and its 2 nearest In (at first 2.82 Å away) move about 0.55 Å inwards."]}, "run_times": {"this_property": ["Our DFT code, r²SCAN single point, 2 runs (8 atoms): 14 s (50 k-points) and 20 s (200 k-points) on 4 vCPUs.", "Our DFT code, r²SCAN single point with band energies, 3 runs (8 atoms): from 10 s (5×5×5 k-mesh, bands at 4 k-points) to 40 s (96 k-points, bands at 194 k-points) on 4 vCPUs, summing to 67 s.", "Our DFT code, HSE06 single point with band energies (8 atoms, 75 k-points, bands at 1 k-point): 2.0 min on 16 vCPUs (Intel Xeon).", "Our DFT code, HSE06 single point (8 atoms, 75 k-points): 62 s on 16 vCPUs (AMD EPYC).", "Our DFT code, r²SCAN DFPT permittivity and Born charges with their ground state (8 atoms, 48 k-points): 6.6 min on 4 vCPUs (AMD EPYC 9R45).", "Our DFT code, r²SCAN DFPT Γ-point phonons with their ground state (8 atoms, 48 k-points): 29 min on 4 vCPUs (AMD EPYC 9R45).", "pydefect, finite-size charge corrections, 22 runs: 1 to 4 s each on 4 vCPUs (AMD EPYC), summing to 48 s.", "Its runs, timed or not, include those on the perfect crystal, and the semilocal search for the defect's structures."]}}